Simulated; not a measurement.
{"formula": "Ta2Co", "space_group": "I4/mcm", "property": "surface energy and work function", "of": {"face": "(2 1 1)", "termination": "Co, with Ta at 0.21 Å beneath it as cut"}, "method": {"name": "r²SCAN on a slab", "program": "dft", "known_error": "In our r²SCAN tests, work functions were 0.2 eV too low on average and up to 0.7 (37 faces of 16 crystals), and five elements' mean surface energies within 21% of measurement; compounds' are untested."}, "notes": ["The slab has no spin, so any moment that Co would take up at the face is left out.", "The surface stress is rough: in our test on one face of a metal, it went from 0.8 to 1.9 N/m with the mesh and the thickness.", "The cut breaks 33.8 Ta–Ta (2.77 to 3.22 Å), 20.8 Ta–Co (2.60 Å) and 2.6 Co–Co (2.48 Å) bonds per nm², for the two new faces together.", "The slab is bare and stoichiometric. A learned potential (PET-OMat) chose its cut and starting positions, from which r²SCAN relaxed it. A reconstruction may have been missed, and no other thickness was tried.", "The values leave out spin–orbit coupling."], "structure": {"cell": {"a": 6.079, "c": 4.965}, "sites": [["Ta", "8h", 0.1614, 0.6614, 0], ["Co", "4a", 0, 0, 0.25]], "relaxed_in": "r²SCAN", "starting_structure": "a measured one from the Crystallography Open Database", "slab": {"atoms": 30, "thickness_A": 11.9, "surface_cell": {"a": 4.96, "b": 7.85, "gamma": 80.9}}}, "values": {"surface_energy_J_per_m2": 2.83, "work_function_eV": 4.42, "tensile_surface_stress_averaged_over_directions_N_per_m": 3.5, "outer_atoms_move_out_from_slab_middle_A": {"Co": -0.05}}, "ground_state": {"method": "r²SCAN", "program": "dft", "energy_above_hull_meV_per_atom": 0, "magnetic_order": "none"}, "run_times": {"this_property": ["The learned potential PET-OMat, first guess at the structure, which DFT may not use (6 atoms): 12 s on 4 vCPUs (AMD EPYC).", "The learned potential PET-OMat, screening and relaxations of candidate slabs, 3 runs (at most 112 atoms): from 31 s (1 face) to 2.2 min (13 faces) on 16 vCPUs (AMD EPYC), summing to 3.5 min.", "r²SCAN relaxation in a fixed cell, 3 runs (cell with vacuum): from 2.2 min (24 atoms, 64 k-points, 5 steps) to 4.9 min (24 atoms, 64 k-points, 6 steps) on 16 vCPUs, summing to 10 min.", "r²SCAN single point, 3 runs (cell with vacuum): from 40 s (24 atoms, 121 k-points) to 2.0 min (30 atoms, 77 k-points) on 16 vCPUs, summing to 3.4 min.", "r²SCAN single point, 3 runs (6 atoms): from 79 s (1,936 k-points) to 2.7 min (2,156 k-points) on 4 vCPUs (Intel Xeon), summing to 5.3 min.", "Together these used 5.0 vCPU-hours.", "These runs were for 3 cuts of its faces together."]}}